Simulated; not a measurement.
{"formula": "C16H14N4O6", "space_group": "P2_1/c", "property": "relaxed structure and formation energy", "method": {"name": "r²SCAN+rVV10", "program": "dft", "known_error": "On molecular and organic crystals with hydrogen in our tests, none with a Hubbard U, it put 14 formation energies 0.1 eV per atom below their measured enthalpies, and made volumes 5% too small, on average. Its competing phases and elements may have used any of our builds. Put on one zero, their energies agreed within 0.13 meV per atom in nine of ten, but about one magnetic run in fifty ended in another state."}, "notes": ["The hull is built from a list of measured and predicted phases of these elements, in the same method. Most of those were relaxed by a learned potential and then loosely by DFT, which in a few left the potential's cell as it was.", "The formation energy leaves out zero-point energy, which matters with so much hydrogen, and in our tests those of compounds rich in N–H bonds lay 0.06 to 0.19 eV per atom below their measured enthalpies.", "The cohesive energy is relative to free atoms, and not to free molecules.", "An organic compound can lie far above the hull and still keep, since its bonds change only over high barriers.", "The groups are judged by their atoms' distances, and leave out bonds to metals.", "A label such as C1 counts that element's sites, in the structure's order.", "The formation energy is relative to graphite, H₂ molecules, O₂ molecules and N₂ molecules.", "Our list of phases has no other structure of this formula, so none was compared."], "caution": "Some of these results are doubtful; see the notes after them.", "values": {"formation_energy_eV_per_atom": -0.314, "energy_above_hull_meV_per_atom": 229, "cohesive_energy_eV_per_atom": 5.12, "band_gap_eV": 1.45, "gap_is_direct": false, "least_direct_gap_eV": 1.55, "density_g_per_cm3": 1.64, "volume_Å3_per_atom": 9.08, "magnetic_order": "none", "covalent_groups_of_non_metals_per_formula_unit": {"C4O4": 1, "C6H7N2O": 2}, "dimensions_of_bonding": 0, "is_polar": false, "nearest_neighbours_Å": {"H–N": 1.02, "C–H": 1.08, "C–O": 1.24, "C–C": 1.38}, "neighbours": {"C1 and C2": "1 O at 1.25 to 1.26 Å and 2 C at 1.47 Å", "C3 and C4": "1 H at 1.08 to 1.09 Å, 1 N at 1.34 Å and 1 C at 1.38 to 1.39 Å (N–C–C 120°)", "C5 and C7": "1 H at 1.08 Å and 2 C at 1.38 to 1.39 Å (C–C–C 119 to 120°)", "C6": "3 C (2 at 1.39 and 1 at 1.49 Å)", "C8": "1 O at 1.24 Å, 1 N at 1.33 Å (O–C–N 123°) and 1 C at 1.49 Å", "H1": "1 N at 1.09 Å, facing 1 O at 1.51 Å (N–H···O 168°)", "H2, H3, H5 and H7": "1 C at 1.08 to 1.09 Å", "H4 and H6": "1 N at 1.02 to 1.03 Å, facing 1 O at 1.80 to 1.81 Å (N–H···O 172 to 176°)", "O1, O2 and O3": "1 C at 1.24 to 1.26 Å", "N1": "1 H at 1.09 Å and 2 C at 1.34 Å (C–N–C 123°)", "N2": "2 H at 1.02 and 1.03 Å (118° apart) and 1 C at 1.33 Å"}, "lowest_mixture_of_other_formulas": [{"formula": "NH4CH2O2N", "space_group": "Ibam", "share_of_atoms": 0.412, "formation_energy_eV_per_atom": -0.731, "structure_is_from": "the Materials Project"}, {"formula": "C", "share_of_atoms": 0.338}, {"formula": "NH4HCO3", "space_group": "Pccn", "share_of_atoms": 0.25, "formation_energy_eV_per_atom": -0.965, "structure_is_from": "the Materials Project"}], "energy_above_that_mixture_meV_per_atom": 229}, "structure": {"cell": {"a": 13.279, "b": 5.354, "c": 10.895, "beta": 110.24}, "sites": [["C", "4e", 0.0016, 0.114, 0.0776], ["C", "4e", 0.0761, 0.064, 0.0072], ["C", "4e", 0.2057, 0.6133, 0.2076], ["C", "4e", 0.2301, 0.5391, 0.8464], ["C", "4e", 0.3065, 0.6453, 0.1997], ["C", "4e", 0.3325, -0.0003, 0.3435], ["C", "4e", 0.3706, 0.6615, 0.7691], ["C", "4e", 0.4042, 0.2065, 0.4159], ["H", "4e", 0.0932, 0.7458, 0.291], ["H", "4e", 0.1516, 0.0361, 0.6594], ["H", "4e", 0.192, 0.0773, 0.3993], ["H", "4e", 0.2936, 0.1447, 0.9926], ["H", "4e", 0.3353, 0.5176, 0.1422], ["H", "4e", 0.4184, -0.0058, 0.0321], ["H", "4e", 0.4506, 0.634, 0.7665], ["O", "4e", 0.0064, 0.2535, 0.172], ["O", "4e", 0.1674, 0.1425, 0.0192], ["O", "4e", 0.4932, 0.2303, 0.4037], ["N", "4e", 0.171, 0.7299, 0.7801], ["N", "4e", 0.3699, 0.1432, 0.9908]], "relaxed_in": "r²SCAN+rVV10", "before_relaxation": {"source": "a measured one from the Crystallography Open Database", "space_group": "P2_1/c", "cell": {"a": 13.238, "b": 5.362, "c": 11.514, "beta": 109.82}, "sites": [["C", "4e", 0.0001, 0.1078, 0.0737], ["C", "4e", 0.0751, 0.0697, 0.0069], ["C", "4e", 0.2058, 0.6209, 0.2124], ["C", "4e", 0.2309, 0.5438, 0.8486], ["C", "4e", 0.3049, 0.6599, 0.2017], ["C", "4e", 0.3319, 0.0022, 0.343], ["C", "4e", 0.3685, 0.6496, 0.7678], ["C", "4e", 0.403, 0.2079, 0.413], ["H", "4e", 0.0959, 0.739, 0.2983], ["H", "4e", 0.1548, 0.017, 0.6717], ["H", "4e", 0.1987, 0.06, 0.4009], ["H", "4e", 0.3025, 0.156, 0.9877], ["H", "4e", 0.3306, 0.55, 0.1494], ["H", "4e", 0.4131, 0.02, 0.0253], ["H", "4e", 0.4396, 0.618, 0.7643], ["O", "4e", 0.0034, 0.2411, 0.1647], ["O", "4e", 0.1651, 0.1548, 0.0174], ["O", "4e", 0.492, 0.2357, 0.4018], ["N", "4e", 0.1717, 0.7325, 0.7851], ["N", "4e", 0.3682, 0.1474, 0.985]]}}, "measured": ["Measured at an unlisted temperature: a = 13.238 Å, b = 5.362 Å, c = 11.514 Å and β = 109.82° (Bulut et al., Acta Crystallographica C, 2003; COD 2013630). The relaxed volume is 5.5% smaller. In the measured cell, the relaxed fractional coordinates put every atom but H within 0.11 Å of its measured place, and every H within 0.22 Å. A measured place of H is often rough, above all where it was found with X-rays, which hardly see H and put it too near the atom that it is bonded to."], "notes_on_the_results": {"notes": ["DFT reaches this structure both by itself and after a learned potential has taken the relaxation's first steps. No distortion of lower symmetry was looked for, except any that an order of spins or orbitals brings, so the crystal may be unstable against one.", "Its volume ends 5% smaller than in the measured structure from which it began. The calculation leaves out thermal and zero-point expansion.", "The strongest bonds, judged by their lengths, form separate C₆H₇ON₂ and C₄O₄ groups, and the shortest contact between those is H–O at 1.51 Å. Between atoms other than H it is O–N at 2.58 Å.", "No moments survive from a start with parallel spins.", "The band gap is indirect, from Γ to the zone-boundary point k = (0, 0.5, 0). The least direct gap lies at a point near k = (0.08, 0.46, 0). Here k is in the reciprocal axes of the conventional cell.", "In our tests on crystals of molecules, so narrow a gap in r²SCAN+rVV10 was typically 25 to 40% narrower than HSE06's, which may itself be too narrow."]}, "run_times": {"relaxation_and_ground_state": ["The learned potential PET-MAD, first guess at the structure, which DFT may not use (80 atoms): 36 s on 4 vCPUs (AMD EPYC).", "r²SCAN+rVV10 single point, 2 runs (80 atoms, 16 k-points, spin-polarised): 10 to 15 s each on 16 vCPUs.", "r²SCAN+rVV10 relaxation, 5 runs (80 atoms): from 8 s (18 k-points, 2 steps) to 21 s (16 k-points, 13 steps) on 16 vCPUs (AMD EPYC), summing to 80 s.", "r²SCAN+rVV10 single point with band energies, 3 runs (80 atoms, 18 k-points): from 16 s (bands at 22 k-points) to 35 s (bands at 8 k-points) on 16 vCPUs, summing to 77 s.", "Together these used 51 vCPU-minutes."]}}